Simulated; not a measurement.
{"formula": "MgPt8In2", "space_group": "Immm", "property": "plasma frequency and Fermi velocity", "method": {"name": "r²SCAN", "program": "The DFT code and BoltzTraP2 26.3.1", "known_error": "In our tests on 28 metals, its plasma frequencies missed the measured ones by 13% in the median and were mostly too high, most of all in the magnets Fe and FeSn, at 1.7 and 2.6 times the measured."}, "notes": ["BoltzTraP2 interpolated the bands from 11197 irreducible k-points. The sums over the Fermi surface are at 300 K, without spin–orbit coupling. The plasma frequency is Drude's, unscreened. All electrons are taken to have one mean free path λ, which isn't calculated. Correlations that make electrons heavier are left out."], "structure": {"cell": {"a": 3.884, "b": 8.014, "c": 11.869}, "sites": [["Mg", "2a", 0, 0, 0], ["Pt", "4h", 0, 0.2615, 0.5], ["Pt", "4j", 0.5, 0, 0.1704], ["Pt", "8l", 0, 0.2487, 0.1661], ["In", "4i", 0, 0, 0.3524]], "relaxed_in": "r²SCAN", "starting_structure": "a calculated one from the Alexandria database"}, "values": {"plasma_frequency_eV": 4.12, "rms_fermi_velocity_1e5_m_per_s": 3.8, "resistivity_times_mean_free_path_1e-16_ohm_m2": 13.3, "lowest_plasma_frequency_eV": 3.62, "highest_plasma_frequency_eV": 4.63, "resistivity_times_mean_free_path_along_best_axis_1e-16_ohm_m2": 11.2, "resistivity_times_mean_free_path_along_worst_axis_1e-16_ohm_m2": 16.7}, "ground_state": {"method": "r²SCAN", "program": "dft", "energy_above_hull_meV_per_atom": 69, "magnetic_order": "none"}, "notes_on_the_results": {"notes": ["The plasma frequency is 4.63 eV along a, 4.06 along c and 3.62 along b, with a root mean square of 4.12. On their own k-mesh, these sums have 0.76 states per eV and atom at the Fermi level.", "The resistivity times λ is 11.2 × 10⁻¹⁶ Ω m² along a, 12.9 along c and 16.7 along b, with a harmonic mean of 13.3."]}, "run_times": {"this_property": ["r²SCAN single point with band energies, 25 runs (11 atoms, 288 k-points): from 14 s (bands at 320 k-points) to 73 s (bands at 947 k-points) on 16 vCPUs, summing to 13 min.", "BoltzTraP2, band interpolation and Boltzmann transport, 4 runs (11 atoms, 6 bands): from 4 s (76 irreducible k-points) to 11 s (1,319 irreducible k-points) on 4 vCPUs (AMD EPYC), summing to 27 s.", "BoltzTraP2, band interpolation and Boltzmann transport, 2 runs (11 atoms, 6 bands): 45 s (3,789 irreducible k-points) and 7.1 min (11,197 irreducible k-points) on 32 vCPUs (Intel Xeon).", "Together these used 7.7 vCPU-hours."]}}